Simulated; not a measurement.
{"formula": "RbGaUBr6", "space_group": "P-31c", "property": "magnetic ground state among collinear orders", "method": {"name": "r²SCAN+U (U = 1 eV on uranium)", "program": "dft", "known_error": "On oxides and halides of Ce and uranium we have tested it on only two measured magnets, which are too few to give its error."}, "notes": ["The moments are spins alone, and a site's is that within a sphere whose radius is about 0.4 of its atom's shortest bond.", "The values with spin–orbit coupling rest on a further run, with no atom moved and the spins started along c. All the others leave it out. A small change in an actinide's spin doesn't show that the coupling matters little.", "The moments on uranium are the spins alone, without the orbital moment, which opposes the spin and is usually as large or larger. The real moments on uranium, and their order, may be quite different, or they may vanish.", "In our tests on UO₂, CeO₂ and CeF₃, the gap in r²SCAN+U was about 1 to 3 eV too narrow (against the measured gaps in Chen and Kaltsoyannis, J. Phys. Chem. C 126, 11426, 2022; Lukens et al., Chemical Science, 2023; and Itoh et al., Journal of Luminescence, 2009).", "With spin–orbit coupling a gap in r²SCAN+U is usually too narrow, so it needn't be nearer the real one than the gap without."], "caution": "Some of these results are doubtful; see the notes after them.", "structure": {"cell": {"a": 7.764, "c": 14.138}, "sites": [["Rb", "2b", 0, 0, 0], ["Ga", "2c", "1/3", "2/3", 0.25], ["U", "2d", "2/3", "1/3", 0.25], ["Br", "12i", 0.029, 0.3849, 0.6354]], "relaxed_in": "r²SCAN+U (U = 1 eV on uranium)", "starting_structure": "a calculated one from the Alexandria database"}, "values": {"magnetic_order": "ferromagnetic", "kind_of_order_is_decided_in_this_method": false, "net_moment_μB_per_formula_unit": 2.0, "magnetisation_T": 0.063, "site_moments_μB": {"U": 1.97}, "with_spin_orbit": {"sizes_of_spin_moments_μB": {"U": 1.86}, "net_spin_moment_μB_per_formula_unit": 1.9}, "without_it_on_the_same_k_points": {"sizes_of_spin_moments_μB": {"U": 1.97}, "net_spin_moment_μB_per_formula_unit": 2.0}, "list_of_orders": [{"order": "spins opposed in 2/3 of the U–U pairs at 7.76 Å and half at 8.37 Å", "energy_meV_per_magnetic_atom": -0.1}, {"order": "spins opposed in 2/3 of the U–U pairs at 7.76 Å and 2/3 at 8.37 Å", "energy_meV_per_magnetic_atom": -0.1}, {"order": "spins opposed in 2/3 of the U–U pairs at 7.76 Å and 1/3 at 8.37 Å", "energy_meV_per_magnetic_atom": -0.1}, {"order": "parallel spins", "energy_meV_per_magnetic_atom": 0}]}, "ground_state": {"method": "r²SCAN+U", "program": "dft", "energy_above_hull_meV_per_atom": 107}, "notes_on_the_results": {"notes": ["By their coarse meshes of k-points, the list's energies can be several meV off.", "The magnetic order is undecided, since the lowest states are too close to rank with confidence. One of them has opposed spins and no net moment, and the values are for another. The spins lie 7.8 Å or more apart and hardly couple, so they would be paramagnetic at all but the lowest temperatures.", "This is the lowest state found from seven collinear starts. The list's distances and energies, per U, are from rougher runs with fewer k-points, on the structure relaxed from parallel spins. The differences below zero are too small for those runs to tell, and the lowest had no final run. In the rougher runs, an opposed order at −0.1 meV per U has a gap in r²SCAN+U that is 0.08 eV wider than parallel spins'. The list leaves out further states, from 0.0 up.", "The electrons with a U may settle in several states, and this is the lowest that a search found in this cell."]}}